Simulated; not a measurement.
{"formula": "Ti2MnCoPt2Al2", "space_group": "P-4m2", "property": "altermagnetism and spin splitting", "method": {"name": "r²SCAN", "program": "dft", "known_error": "Its classing of a given order agreed with a second analysis for all 137 antiferromagnets in our tests, so it is as sure as the calculated order and structure."}, "notes": ["In the calculated order, spins are opposed in all of the Co–Co pairs at 4.26 Å and in none at 6.02 Å. The real crystal's pattern can be another.", "The values leave out spin–orbit coupling.", "The remaining notes are on the crystal's structure and ground state.", "r²SCAN puts the magnetic metals Cr, Fe and Co too low in energy beside many of their compounds, so one that has been made can seem unstable, most of all where that element is among its competing phases.", "r²SCAN can give a metal moments that are too large, or that the real one lacks, and can choose the wrong order."], "values": {"is_altermagnet": false, "largest_spin_moment_within_a_sphere_μB": 1.65}, "structure": {"cell": {"a": 4.259, "c": 6.082}, "sites": [["Ti", "2g", 0, 0.5, 0.2478], ["Mn", "1a", 0, 0, 0], ["Co", "1c", 0.5, 0.5, 0.5], ["Pt", "1b", 0.5, 0.5, 0], ["Pt", "1d", 0, 0, 0.5], ["Al", "2g", 0, 0.5, 0.7487]], "relaxed_in": "r²SCAN", "starting_structure": "a calculated one from the Open Quantum Materials Database"}, "ground_state": {"method": "r²SCAN", "program": "dft", "energy_above_hull_meV_per_atom": 28, "magnetic_order": "antiferromagnetic"}, "notes_on_the_results": {"notes": ["It isn't an altermagnet, since a translation takes one spin's atoms to the other's, which makes the two spins' bands the same at every k-point. None of the orders that were searched is one."]}}